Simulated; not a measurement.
{"formula": "K4BrCl3", "space_group": "Cmmm", "property": "orbital make-up of the electronic states", "method": {"name": "r²SCAN+rVV10, with Löwdin's projections of the states", "program": "our DFT code", "known_error": "In our tests on 61 crystals, our DFT code and VASP agreed within 0.05 eV on a centre and 1 point on a share nine times in ten, but another choice of orbitals often changes a share by 10 to 60% of itself, and typically moves a centre by 0.1 eV, or by 0.3 for an early metal's d and 0.7 for a metal's p."}, "notes": ["Our DFT code projects the states on free atoms' orbitals, made orthogonal by Löwdin's method, and our own script averages over energy, so counts and shares are approximate.", "A shell's centre is the mean energy of the middle 80% of its filled states, over all its element's atoms, and its marks are the means around their 10% and 90% points. Its count includes its share of the bonds, so a formally empty shell has one too.", "Energies are from the valence-band top, and states are counted down to −17 eV. A shell may have gaps between its marks, so its centre is a mean and needn't be a level. Weight in a distant band can pull a mark far out, and the centre too.", "The shares of the highest filled and the lowest empty state are means over any states that are degenerate with them. Those within 0.3 eV can differ, since a flatter band nearby can outweigh that state.", "These states are calculated without spin–orbit coupling, which would split Br 4p.", "The remaining notes are on the crystal's structure and ground state.", "The gap of a halide in r²SCAN+rVV10 is typically 25 to 35% too narrow, by our tests."], "caution": "Some of these results are doubtful; see the notes after them.", "values": {"filled_shells": {"K 3p": {"electrons_per_atom": 6.0, "centre_eV": -11.18, "lower_mark_eV": -11.3, "upper_mark_eV": -11.0}, "Br 4p": {"electrons_per_atom": 5.8, "centre_eV": -0.36, "lower_mark_eV": -0.9, "upper_mark_eV": -0.1}, "Cl 3p": {"electrons_per_atom": 5.8, "centre_eV": -0.78, "lower_mark_eV": -1.2, "upper_mark_eV": -0.5}}, "shares_within_0.3_eV_of_the_valence_band_top_percent": {"Br 4p": 77, "Cl 3p": 21, "the rest": 2}, "shares_within_0.3_eV_of_the_conduction_band_bottom_percent": {"Cl 3p": 1, "Br 4p": 1, "the rest": 98}, "shares_of_the_highest_filled_state_percent": {"Br 4p": 88, "Cl 3p": 11, "the rest": 1}, "shares_of_the_lowest_empty_state_percent": {"the rest": 100}}, "structure": {"cell": {"a": 8.931, "b": 12.627, "c": 4.464}, "sites": [["K", "4g", 0.2417, 0, 0], ["K", "4j", 0, 0.2459, 0.5], ["Br", "2c", 0.5, 0, 0.5], ["Cl", "2d", 0, 0, 0.5], ["Cl", "4e", 0.25, 0.25, 0]], "relaxed_in": "r²SCAN+rVV10", "starting_structure": "a calculated one from the Alexandria database"}, "ground_state": {"method": "r²SCAN+rVV10", "program": "our DFT code", "energy_above_hull_meV_per_atom": 4, "magnetic_order": "none"}, "notes_on_the_results": {"notes": ["The highest energy at which K 3p holds most of the states is −10.88 eV, and the next band begins 9.45 eV above that.", "The rest of the states lies in shells that aren't named, such as most elements' outer s, or in no orbital, as between the atoms. At the conduction-band bottom it is so large that the named shells are a poor description. Most metals' empty p shells aren't projected on, so their neighbours' counts and shares take in part of that weight."]}, "run_times": {"this_property": ["Our DFT code, r²SCAN+rVV10 single point with density of states (8 atoms, 96 k-points, 832-point k-mesh for the density of states): 18 s on 16 vCPUs (Intel Xeon)."]}}